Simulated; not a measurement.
{"formula": "RbCl", "space_group": "Fm-3m", "property": "the optical frequencies, with the atoms that move in each", "method": {"name": "lattice dynamics at Γ, starting from the crystal as relaxed in PBE+D3", "program": "our DFT code", "run_in": "PBE+D3", "as_run": ["Our DFT code calculated the vibrations at Γ by perturbation theory in PBE+D3, for the relaxed crystal."], "in_general": "The harmonic frequencies at the zone centre of the primitive cell are calculated in the ground state's own method and magnetic order, for a metal or an insulator. They leave out the longitudinal shift, anharmonicity and the rest of the zone, so they can't show that a crystal is stable. Against 15 or more crystals' measurements, r²SCAN's and HSE06's highest frequency was typically 2 or 3% off, more if soft. Our DFT code gives the force constants, or VASP the forces on displaced atoms, from which our own scripts take them. The scripts impose the crystal's symmetry and the acoustic sum rule, and find the modes."}, "notes": ["Our DFT code calculated the vibrations at Γ by perturbation theory in PBE+D3, for the relaxed crystal."], "values": {"lowest_optical_vibration_at_Γ_in_cm⁻¹": 115, "highest_vibration_at_Γ_without_the_longitudinal_shift_in_cm⁻¹": 115}, "structure": {"cell": {"a": 6.588}, "sites": [["Rb", "4a", 0, 0, 0], ["Cl", "4b", 0.5, 0.5, 0.5]], "relaxed_in": "PBE+D3", "starting_structure": "a measured one from the Crystallography Open Database"}, "notes_on_the_results": {"notes": ["Optical vibrations at Γ in cm⁻¹: 115 (×3). Its kinetic energy is 71% Cl and 29% Rb. In a polar crystal these are the transverse frequencies.", "Each element's frequency in cm⁻¹, if one of its atoms moved in every primitive cell, all in step, with the other atoms held, as a root mean square over sites and directions: Rb 62 and Cl 97. The root mean square of all the frequencies at Γ, with the three acoustic ones as zero, is 82 cm⁻¹."]}, "run_times": {"this_calculation": ["Our DFT code, PBE+D3 DFPT Γ-point phonons with their ground state (2 atoms, 5×5×5 k-mesh): 2 s on 4 vCPUs (Intel Xeon)."]}}